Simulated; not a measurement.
{"formula": "Sr2CoWO6", "space_group": "P2_1/c", "property": "lattice thermal conductivity", "of": {"temperature_K": 300}, "method": {"name": "the phonons' Boltzmann equation with three-phonon, four-phonon and isotope scattering but none by spins, and wave-like tunnelling between branches, on forces from r²SCAN+U", "program": "The DFT code, phono3py 4.13 and FourPhonon 1.3, with our own scripts for the force constants", "known_error": "In our test of r²SCAN near 300 K on 44 crystals that are bonded in three dimensions, it lay typically 13% above single crystals' measured values and 50% above polycrystals', and one in ten was off by a factor of 2. None of those was a metal or a magnet, or held hydrogen."}, "notes": ["The conductivity is a mean over directions, for the perfect lattice as it is at 0 K, whether or not that survives to this temperature.", "The force constants were fitted to the forces in 36 randomly displaced supercells, with Born charges found by perturbation theory with PBEsol+U, on the crystal as relaxed in that, with a U of 3.32 eV on Co and 6.2 eV on W.", "The forces are those of the antiferromagnetic state that was calculated, at 0 K. Heat that the spins carry is left out, and so is their scattering of phonons. That scattering would lower the lattice's part, above all where the spins are disordered. In our test at 300 K, MnF₂, MnO and MnTe, and NiO and Fe₂O₃ with a U, came out at 0.7 to 1.4 times their measured conductivities, but Cr₂O₃ at 3.4 times.", "The strongest bonds set the cubic forces' share, which says little of a loosely held atom.", "The carriers' medians are weighted by the heat that each mode carries, and that of the free path needn't be the product of the other two. These medians follow whichever modes still carry the heat, so more scattering can raise them.", "Branches are counted from the lowest at each wavevector.", "The phonons' mesh has 405 wavevectors, and a listed mode's share of the heat is that of all its equivalent wavevectors together. The modes nearest Γ also stand for the longer waves that the mesh misses, so their shares, and those of the lowest frequencies, depend on the mesh.", "Tunnelling between branches is in the conductivity, and is left out of the shares of the heat and of the medians.", "The grains' walls are taken to scatter every phonon. The values by axis within one grain have the bulk crystal's tunnelling.", "An element's sites are numbered in the order in which the structure lists them.", "The heat capacity and the diffusivity too are the vibrations' alone.", "Wavevectors q are in the reciprocal axes of the conventional cell.", "The values leave out spin–orbit coupling.", "The remaining notes are on the crystal's structure and ground state.", "In our tests on oxides, the gap in r²SCAN with a U missed measured ones by 0.5 eV on average, and was about as often too wide as too narrow.", "r²SCAN+U can choose the wrong magnetic order, or give one to a crystal that really has none."], "values": {"conductivity_W_per_m_K": 3.4, "conductivity_by_axis_W_per_m_K": {"a": 3.5, "b": 3.3, "c": 3.6}, "isotopically_pure_conductivity_W_per_m_K": 3.4, "conductivity_in_100_nm_grains_W_per_m_K": 2.6, "conductivity_by_axis_within_one_100_nm_grain_W_per_m_K": {"a": 2.6, "b": 2.6, "c": 2.7}, "frequency_below_which_heat_is_carried_in_100_nm_grains_cm-1": {"50%": 71, "90%": 357}, "percent_of_heat_by_the_lowest_three_branches_in_100_nm_grains": 56, "lattice_thermal_diffusivity_mm2_per_s": 1.3, "isochoric_heat_capacity_MJ_per_m3_K": 2.66, "heat_carriers": {"median_free_path_nm": 22, "median_speed_km_per_s": 2.7, "median_lifetime_ps": 8.0, "percent_of_heat_capacity_that_carries_half_the_heat": 0.69}, "frequency_below_which_heat_is_carried_cm-1": {"50%": 58, "90%": 308}, "percent_of_heat_by_frequency_cm-1": {"0 to 50": 43, "50 to 100": 30, "100 to 150": 8, "150 to 200": 5, "200 to 250": 2, "250 to 300": 2, "300 to 350": 2, "350 to 400": 2, "400 to 450": 2, "over 450": 4}, "percent_of_heat_by_branch": {"1": 18, "2": 25, "3": 23, "4": 1, "5": 4, "6": 1, "7 to 60": 27}, "modes_that_carry_the_most_heat": [{"branch": 3, "at": "q = (1/9, 0, −1/5)", "equivalent_wavevectors": 2, "frequency_cm-1": 47, "speed_km_per_s": 6.0, "lifetime_ps": 30, "percent_of_heat": 5.3}, {"branch": 3, "at": "q = (1/9, 0, 0)", "equivalent_wavevectors": 2, "frequency_cm-1": 49, "speed_km_per_s": 5.9, "lifetime_ps": 22, "percent_of_heat": 4.0}, {"branch": 3, "at": "q = (0, 1/9, 0)", "equivalent_wavevectors": 2, "frequency_cm-1": 38, "speed_km_per_s": 5.5, "lifetime_ps": 23, "percent_of_heat": 3.1}, {"branch": 2, "at": "q = (0, 1/9, 0)", "equivalent_wavevectors": 2, "frequency_cm-1": 22, "speed_km_per_s": 3.3, "lifetime_ps": 48, "percent_of_heat": 2.4}, {"branch": 3, "at": "q = (1/9, 1/9, 0)", "equivalent_wavevectors": 4, "frequency_cm-1": 60, "speed_km_per_s": 5.3, "lifetime_ps": 9.2, "percent_of_heat": 2.2}, {"branch": 3, "at": "q = (1/9, 1/9, −1/5)", "equivalent_wavevectors": 4, "frequency_cm-1": 57, "speed_km_per_s": 5.4, "lifetime_ps": 9.0, "percent_of_heat": 2.2}, {"branch": 2, "at": "q = (0, 0, 1/5)", "equivalent_wavevectors": 2, "frequency_cm-1": 29, "speed_km_per_s": 3.2, "lifetime_ps": 33, "percent_of_heat": 1.9}, {"branch": 3, "at": "q = (0, 1/9, 1/5)", "equivalent_wavevectors": 4, "frequency_cm-1": 61, "speed_km_per_s": 5.0, "lifetime_ps": 8.5, "percent_of_heat": 1.8}], "heat_capacity_weighted_anharmonic_linewidth_percent_of_frequency": 2.7, "cubic_forces_at_classical_thermal_displacements_percent_of_harmonic": 15, "four_phonon_percent_of_heat_carrying_phonons_scattering": 9, "tunnelling_percent_of_conductivity": 13}, "structure": {"cell": {"a": 5.621, "b": 5.612, "c": 9.708, "beta": 125.27}, "sites": [["Sr", "4e", 0.253, 0.0199, 0.7499], ["Co", "2a", 0, 0, 0], ["W", "2d", 0.5, 0, 0.5], ["O", "4e", 0.208, 0.0077, 0.2609], ["O", "4e", 0.2645, 0.7162, 0.0266], ["O", "4e", 0.3146, 0.2363, 0.0284]], "relaxed_in": "r²SCAN+U (U = 2.3 eV on Co and 3 eV on W)", "starting_structure": "a measured one from the Crystallography Open Database"}, "ground_state": {"method": "r²SCAN+U", "program": "dft", "energy_above_hull_meV_per_atom": 0, "magnetic_order": "antiferromagnetic"}, "notes_on_the_results": {"notes": ["The conductivity would be 9% higher without four-phonon scattering, and unchanged in the relaxation-time approximation.", "Our own correction for the longest sound waves, which phono3py's mesh samples poorly, gives 14% of the conductivity.", "Tunnelling isn't calculated again for the mean values without four-phonon scattering, with one isotope of each element and in grains, but is held at 0.43 W/(m K).", "By the fitted force constants, the lowest optical mode at Γ is 81 cm⁻¹, with 61% of its kinetic energy on Sr and 39% on O (19% on O2 and 19% on O3); and the lowest mode of the waves that double the cell, at q = (0, 0, 1/2), is 58 cm⁻¹, moving the atoms mostly along b, with 46% of its kinetic energy on Sr, 28% on W and 19% on O.", "A separate calculation of its harmonic spectrum, by frozen waves, found no imaginary mode at its own wavevectors."]}, "run_times": {"this_property": ["Drawing of randomly displaced supercells: 4 s on 4 vCPUs (AMD EPYC).", "r²SCAN+U single point, 40 runs (spin-polarised): from 76 s (120 atoms, 4 k-points) to 11 min (200 atoms, 2 k-points) on 16 vCPUs (AMD EPYC), summing to 2.2 h.", "PBEsol+U single point, 2 runs (40 atoms, 16 k-points, spin-polarised): 54 to 67 s each on 4 vCPUs (AMD EPYC).", "PBEsol+U single point (40 atoms, 80 k-points, spin-polarised): 40 s on 16 vCPUs (AMD EPYC).", "PBEsol+U search for the lowest filling of the orbitals (40 atoms, 9 k-points, spin-polarised, light settings): 12 min on 4 vCPUs (AMD EPYC).", "PBEsol+U relaxation (40 atoms, 16 k-points, spin-polarised, 5 steps): 32 s on 16 vCPUs (AMD EPYC).", "PBEsol+U single point with band energies, 2 runs (40 atoms, 80 k-points, spin-polarised): 44 s (bands at 20 k-points) and 67 s (bands at 61 k-points) on 16 vCPUs (AMD EPYC).", "PBEsol+U DFPT permittivity and Born charges with their ground state (40 atoms, 32 k-points, 128-point k-mesh for the field's response in a reduced basis, spin-polarised): 16 min on 16 vCPUs (AMD EPYC).", "phono3py and FourPhonon, phonon Boltzmann transport with three-phonon scattering and randomly sampled four-phonon processes, after a fit of force constants to given forces (20 atoms, 405 three-phonon q-points): 5.2 min on 16 vCPUs (AMD EPYC).", "Together these used 42 vCPU-hours."]}}